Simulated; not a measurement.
{"formula": "MoFe5Pt6", "space_group": "Immm", "property": "orbital make-up of the electronic states", "method": {"name": "r²SCAN, with Löwdin's projections of the states", "program": "our DFT code", "known_error": "In our tests on 61 crystals, our DFT code and VASP agreed within 0.05 eV on a centre and 1 point on a share nine times in ten, but another choice of orbitals often changes a share by 10 to 60% of itself, and typically moves a centre by 0.1 eV, or by 0.3 for an early metal's d and 0.7 for a metal's p."}, "notes": ["Our DFT code projects the states on free atoms' orbitals, made orthogonal by Löwdin's method, and our own script averages over energy, so counts and shares are approximate.", "A shell's centre is the mean energy of the middle 80% of its filled states, over all its element's atoms, and its marks are the means around their 10% and 90% points. Its count includes its share of the bonds, so a formally empty shell has one too.", "Energies are from the Fermi level, and states are counted down to −12 eV, or −17 for Mo 4d. A shell may have gaps between its marks, so its centre is a mean and needn't be a level. Weight in a distant band can pull a mark far out, and the centre too.", "Densities of states are of both spins, and are converged to about 5%, except beside narrow peaks and in dips. Those at the Fermi level are averaged over about 0.1 eV, so beside a steep edge they take in its tail.", "The rest of the states lies in shells that aren't named, such as most elements' outer s, or in no orbital, as between the atoms. Most metals' empty p shells aren't projected on, so their neighbours' counts and shares take in part of that weight.", "These states are calculated without spin–orbit coupling, which would split Pt 5d.", "The remaining notes are on the crystal's structure and ground state.", "r²SCAN puts the magnetic metals Cr, Fe and Co too low in energy beside many of their compounds, so one that has been made can seem unstable, most of all where that element is among its competing phases.", "r²SCAN can give a metal moments that are too large, or that the real one lacks, and can choose the wrong order."], "values": {"filled_shells": {"Mo 4d": {"electrons_per_atom": 5.2, "centre_eV": -3.38, "lower_mark_eV": -6.4, "upper_mark_eV": -0.7}, "Fe 3d": {"electrons_per_atom": 6.5, "centre_eV": -3.3, "lower_mark_eV": -5.6, "upper_mark_eV": -0.9}, "Pt 5d": {"electrons_per_atom": 9.0, "centre_eV": -4.05, "lower_mark_eV": -6.3, "upper_mark_eV": -1.6}}, "states_at_the_fermi_level_per_eV_per_atom": 0.55, "mean_states_per_eV_per_atom_in_ranges_from_the_fermi_level": {"−1.5 to 0 eV": 0.76, "−0.3 to 0 eV": 0.57, "0 to 0.3 eV": 0.51, "0 to 1.5 eV": 0.94}, "shares_at_the_fermi_level_percent": {"Fe 3d": 45, "Pt 5d": 24, "Mo 4d": 15, "the rest": 16}, "states_at_the_fermi_level_per_eV_per_atom_of_its_element": {"Mo 4d": 1.0, "Fe 3d": 0.59, "Pt 5d": 0.26}}, "structure": {"cell": {"a": 3.84, "b": 7.624, "c": 11.577}, "sites": [["Mo", "2a", 0, 0, 0], ["Fe", "2d", 0.5, 0, 0.5], ["Fe", "4i", 0, 0, 0.3351], ["Fe", "4j", 0.5, 0, 0.1668], ["Pt", "4h", 0, 0.2496, 0.5], ["Pt", "8l", 0, 0.2495, 0.1674]], "relaxed_in": "r²SCAN", "starting_structure": "a calculated one from the Alexandria database"}, "ground_state": {"method": "r²SCAN", "program": "our DFT code", "energy_above_hull_meV_per_atom": 28, "magnetic_order": "ferrimagnetic"}, "notes_on_the_results": {"notes": ["Within 1.5 eV of the Fermi level the density of states, per eV and atom and averaged over about 0.1 eV, is highest (1.32) at +1.30 eV. Within 1.5 eV of the Fermi level it is lowest (0.50) at +0.15 eV."]}, "run_times": {"this_property": ["Our DFT code, r²SCAN single point with density of states (12 atoms, 10×10×10 k-mesh, 19×19×19 k-mesh for the density of states, spin-polarised): 20 min on 16 vCPUs (AMD EPYC)."]}}